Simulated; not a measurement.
{"formula": "La(OH)2I", "space_group": "P2_1/m", "property": "refractive index and optical absorption", "method": {"name": "r²SCAN with spin–orbit coupling, by independent particles, with the shift that would give HSE06's gap without the coupling, and without excitons, local fields or phonons", "program": "dft", "known_error": "In our tests it missed 15 measured gaps of compounds of Tl, Pb or Bi by 0.4 eV on average, mostly too low, and eight refractive indices were 4% too high."}, "notes": ["Each transition is smeared by 0.1 eV, which limits how well an onset is placed.", "r²SCAN misplaces the f levels of La, so the transitions from or to them are unreliable.", "The remaining notes are on the crystal's structure and ground state.", "The gap in r²SCAN is typically 20 to 30% too narrow, by our tests.", "With spin–orbit coupling a gap in r²SCAN is usually too narrow, so it needn't be nearer the real one than the gap without."], "values": {"refractive_index_at_long_wavelengths": 2.01, "electronic_permittivity": 4.03, "refractive_index_at_589_nm": 2.06, "refractive_index_at_589_nm_by_polarisation": {"nearly perpendicular to the bc plane": 2.03, "along b": 2.06, "at 5° from c": 2.1}, "birefringence_at_long_wavelengths": 0.066, "birefringence_at_589_nm": 0.072, "abbe_number": 27, "onset_of_direct_absorption_at_1_per_μm_eV": 4.11, "onset_above_band_gap_eV": 0.26, "onset_of_direct_absorption_at_10_per_μm_eV": 4.83, "direct_absorption_at_589_nm_per_μm": 0, "efficiency_of_an_ideal_solar_cell_0.5_μm_thick_by_direct_absorption_percent": 0.0}, "structure": {"cell": {"a": 6.574, "b": 4.114, "c": 7.638, "beta": 113.27}, "sites": [["La", "2e", 0.1961, 0.25, 0.3904], ["O", "2e", 0.0637, 0.25, 0.6492], ["O", "2e", 0.6036, 0.25, 0.4341], ["H", "2e", 0.1772, 0.25, 0.7774], ["H", "2e", 0.5992, 0.25, 0.3059], ["I", "2e", 0.7233, 0.25, 0.936]], "relaxed_in": "r²SCAN", "starting_structure": "a calculated one, made by putting other elements into a structure from the Materials Project or the Crystallography Open Database and relaxing it with the learned potential PET-OMat"}, "ground_state": {"method": "r²SCAN", "program": "dft", "energy_above_hull_meV_per_atom": 0, "magnetic_order": "none"}, "notes_on_the_results": {"notes": ["Every transition is moved up by 0.78 eV, which without the coupling would make the least direct gap 4.16 eV, as in HSE06. The coupling narrows r²SCAN's least direct gap by 0.31 eV, to 3.07 eV, which the shift makes 3.85 eV. It narrows r²SCAN's band gap by 0.31 eV, and the same change turns the 4.16 eV in HSE06 into 3.85 eV.", "Some polarisation reaches 1 per μm at 4.03 eV, and at 4.29 eV all of them do, a spread of 0.25 eV. The first polarisation lies along b and the last at 47° from a, 90° apart.", "Up to 11 eV, the mean ε₂, smoothed by 0.1 eV, has a peak of 6.5 at 7.1 eV.", "Without the coupling, by the same functional and shift, absorption would reach 1 per μm at 4.40 eV, which is 0.24 eV above its band gap of 4.16 eV; the spread between polarisations would be 0.15 eV; the index at 589 nm would be 2.06; the Abbe number would be 27.4; a film's efficiency would be 0.0%.", "The onsets share the error of HSE06's gap. In our tests on crystals other than halides to which it gave 4 to 6 eV, HSE06 missed 14 measured band gaps by 0.4 eV on average, nearly always too narrow, and 28 edges of absorption by as much, either way."]}, "run_times": {"this_property": ["r²SCAN single point (12 atoms, 48 k-points): 7 s on 4 vCPUs (Intel Xeon).", "HSE06 single point with band energies (12 atoms, 45 k-points, bands at 8 k-points): 17 s on 16 vCPUs (Intel Xeon).", "r²SCAN+SOC single point with band energies (12 atoms, 48 k-points, with a search for the band edges over many further k-points): 15 s on 16 vCPUs (Intel Xeon).", "r²SCAN+SOC single point with independent-particle optics (12 atoms, 96 k-points, 2,592-point k-mesh for the optics, 212 bands): 12 min on 16 vCPUs (Intel Xeon).", "r²SCAN single point with independent-particle optics (12 atoms, 96 k-points, 2,592-point k-mesh for the optics, 106 bands): 54 s on 16 vCPUs (AMD EPYC).", "r²SCAN single point with independent-particle optics (12 atoms, 96 k-points, 48-point k-mesh for the optics, 106 bands, k·p interpolation between the k-points): 47 s on 4 vCPUs (Intel Xeon).", "Together these used 3.6 vCPU-hours."]}}